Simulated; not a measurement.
{"formula": "LiYO2", "space_group": "P2_1/c", "property": "band gap under pressure", "method": {"name": "r²SCAN, from cells of slightly less and more volume with the shape and atoms relaxed, at 0 K", "program": "dft", "known_error": "In our tests of r²SCAN on nine mostly stiff crystals without moments, the gap's dE/d ln V was on average 1.0 eV from the measured one and its dE/dP 7 meV per GPa, though a soft crystal's error per GPa can be many times that."}, "notes": ["The remaining notes are on the crystal's structure and ground state.", "A real form can lie above another if it is made at high pressure or temperature. DFT can also misrank two forms, as r²SCAN puts rutile above anatase, and hcp Co above bcc.", "The gap in r²SCAN is typically 20 to 30% too narrow, by our tests."], "caution": "The crystal's structure or ground state is in some doubt; see the notes after the results.", "values": {"gap_slope_with_pressure_meV_per_GPa": 58.8, "gap_slope_with_log_volume_eV": -6.19, "least_direct_gap_slope_with_log_volume_eV": -6.07, "hydrostatic_bulk_modulus_GPa": 105}, "structure": {"cell": {"a": 6.2, "b": 6.099, "c": 6.31, "beta": 119.65}, "sites": [["Li", "4e", 0.203, 0.1596, 0.4259], ["Y", "4e", 0.2693, 0.6321, 0.5254], ["O", "4e", 0.0487, 0.6063, 0.7371], ["O", "4e", 0.4839, 0.1772, 0.1458]], "relaxed_in": "r²SCAN", "starting_structure": "a calculated one from the Materials Project"}, "ground_state": {"method": "r²SCAN", "program": "dft", "energy_above_hull_meV_per_atom": 15, "band_gap_eV": 4.85, "magnetic_order": "none"}, "notes_on_the_results": {"notes": ["With 2% less and more volume (steps of 0.02 in ln V), and the shape and atoms relaxed, the pressure changes by +2.16 and −2.06 GPa, which is a bulk modulus of 105 GPa. Each 1% of volume changes a by 0.56%, b by 0.19% and c by 0.51%, and the angles too.", "The r²SCAN gap changes by +126 meV when squeezed and by −121 meV when stretched, so dE/d ln V is −6.19 eV and dE/dP is 58.8 meV per GPa.", "The least direct gap changes by +124 meV when squeezed and by −119 meV when stretched, so its dE/d ln V is −6.07 eV and its dE/dP is 57.7 meV per GPa.", "The remaining notes are on the crystal's structure and ground state.", "The crystal lies 15 meV per atom above another structure of this formula, one built by analogy with a form of LiDyO₂, in space group Pnma."]}, "run_times": {"this_property": ["r²SCAN relaxation in a fixed cell, 7 runs (16 atoms, 180 k-points): from 10 s (1 step) to 19 s (3 steps) on 16 vCPUs (AMD EPYC), summing to 1.7 min.", "r²SCAN single point with band energies, 3 runs (16 atoms, 48 k-points, bands at 69 k-points): 7 to 18 s each on 16 vCPUs (AMD EPYC), summing to 33 s.", "Together these used 35 vCPU-minutes."]}}